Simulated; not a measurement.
{"formula": "AgCl", "space_group": "Fm-3m", "property": "sound speeds, the Debye temperature, and rough estimates of the thermal conductivity", "method": {"name": "Christoffel's equation for sound, starting from the crystal as relaxed in SCAN", "program": "VASP 6.6.1", "run_in": "SCAN", "by_quantity": ["Debye temperature, longitudinal speed of sound, transverse speed of sound: SCAN, from the elastic constants"], "in_general": "The elastic constants, from strained cells in the ground state's own method, give the speeds and the Debye temperature. Cahill's model gives the conductivity of a glass, and Slack's formula a rough one for the crystal, with no scattering calculated and the anharmonicity guessed from Poisson's ratio. In our test on 51 measured crystals, with r²SCAN's elastic constants, Slack's was typically off by a factor of 2.6, either way. The ground state's own program gives the stresses. Our own scripts fit the elastic constants to them, and apply the published formulas."}, "structure": {"cell": {"a": 5.528}, "sites": [["Ag", "4a", 0, 0, 0], ["Cl", "4b", 0.5, 0.5, 0.5]], "relaxed_in": "SCAN", "starting_structure": "a measured one from the Crystallography Open Database"}, "values": {"longitudinal_sound_speed_of_a_polycrystal_in_km/s": 3.39, "shear_sound_speed_of_a_polycrystal_in_km/s": 1.23, "Debye_mean_of_the_sound_speeds_in_km/s": 1.37, "highest_sound_speed_in_any_direction_in_km/s": 3.63, "lowest_sound_speed_in_any_direction_in_km/s": 1.0, "acoustic_impedance_of_a_polycrystal_in_MRayl": 19.1, "Debye_temperature_from_the_elastic_constants_in_K": 148, "least_lattice_thermal_conductivity_at_300_K_by_Cahill's_model_in_W/(m_K)": 0.41, "lattice_thermal_conductivity_at_300_K_by_Slack's_formula_in_W/(m_K)": 0.4}, "notes_on_the_results": {"notes": ["Sound, from the elastic constants by VASP's SCAN: in a polycrystal 3.39 km/s lengthwise and 1.23 in shear, from a bulk modulus of 53.3 GPa, a shear modulus of 8.6 GPa and a density of 5.63 g/cm³. Its acoustic impedance is 19.1 MRayl.", "The three waves' speeds in km/s are 3.63, 1.00 and 1.00 along a. Over all directions they range from 1.00 to 3.63.", "Debye temperature: 148 K, from a mean speed of 1.37 km/s, which is over the single crystal's directions and weights the slowest waves most.", "Cahill's model gives 0.41 W/(m K) at 300 K for the conductivity that its lattice would have as a glass, which is roughly the least that it could have.", "Slack's formula gives 0.45 W/(m K) at 300 K, for 2 atoms in the primitive cell and a Grüneisen parameter of 2.93, which is only guessed from Poisson's ratio, 0.42. No scattering of phonons was calculated."]}, "run_times": {"this_calculation": ["The learned potential PET-OMat, finite-difference Hessian to precondition DFT's relaxation, 2 runs (2 atoms): 1 s each on 4 vCPUs (AMD EPYC).", "VASP, SCAN relaxation in a fixed cell for the elastic constants, 2 runs (2 atoms, 432 k-points, 1 step): 59 to 60 s each on 4 vCPUs (AMD EPYC).", "Together these used 8.1 vCPU-minutes."]}}